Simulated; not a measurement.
{"formula": "CrThSe3", "space_group": "Pnma", "property": "band gap", "method": {"name": "HSE06, without phonons or spin–orbit coupling, but for the values that name the coupling", "program": "dft", "known_error": "In our tests on 44 magnetic insulators of 3d metals, HSE06 missed the measured gap, mostly an edge of absorption, by 0.7 eV on average, and was usually too wide."}, "notes": ["The least direct gap is taken within one spin.", "HSE06 can open a false gap in a magnetic chalcogenide, pnictide or intermetallic compound of V, Cr, Fe, Co or Ni that is really a metal, or make a real gap far too wide: in one of our tests three times the measured one.", "That is with the moments along c, and is only an estimate, since a magnet's band edges may be other states in the two methods.", "Coordinates of k are in the reciprocal axes of the conventional cell.", "The remaining notes are on the crystal's structure and ground state.", "r²SCAN can choose the wrong magnetic order, or give one to a crystal that really has none.", "r²SCAN puts the magnetic metals Cr, Fe and Co too low in energy beside many of their compounds, so this crystal's energy above the hull may be too high."], "caution": "The crystal's structure or ground state is in some doubt; see the notes after the results.", "structure": {"cell": {"a": 7.791, "b": 9.353, "c": 6.545}, "sites": [["Cr", "4a", 0, 0, 0], ["Th", "4c", 0.1213, 0.25, 0.448], ["Se", "4c", 0.4587, 0.25, 0.6428], ["Se", "8d", 0.1677, 0.5579, 0.6714]], "relaxed_in": "r²SCAN", "starting_structure": "a calculated one from the Materials Project"}, "values": {"band_gap_eV": 1.62, "gap_type": "indirect", "valence_top_at": "Γ", "conduction_bottom_at": "zone-boundary point k = (0.5, 0, 0.5)", "least_direct_gap_eV": 1.83, "least_direct_gap_at": "Γ", "band_gap_with_spin_orbit_eV": 1.62}, "ground_state": {"method": "r²SCAN", "program": "dft", "energy_above_hull_meV_per_atom": 3, "band_gap_eV": 0.38, "band_gap_with_spin_orbit_eV": 0.38, "magnetic_order": "ferromagnetic"}, "notes_on_the_results": {"notes": ["Both edges belong to the majority spin.", "Spin–orbit coupling doesn't change the gap in r²SCAN on this structure, and so is taken not to change HSE06's.", "The remaining notes are on the crystal's structure and ground state.", "Learned potentials relaxed some other structures of this formula and put them higher, and DFT didn't calculate them, so one may still be lower."]}, "run_times": {"this_property": ["HSE06 single point with band energies (20 atoms, 16 k-points, bands at 4 k-points, spin-polarised): 82 s on 16 vCPUs (AMD EPYC)."]}}